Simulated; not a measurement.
{"formula": "Ti3CPN", "space_group": "P-3m1", "property": "Bader charges", "method": {"name": "r²SCAN, with Bader's analysis of the density", "program": "our DFT code", "known_error": "In our tests on over 100 crystals, our DFT code's and VASP's mean charges of an element differed by 0.01 e in the median, and by about 0.3 e at most, in perchlorates, where our DFT code's match a calculation with all the electrons."}, "notes": ["Sites are numbered by element in the order of the structure's list, and are given only where an element's atoms differ by 0.05 e or more.", "A Bader charge is not an oxidation state: in a salt it's usually smaller, and in an alloy it also counts how the atoms share the space.", "Our own script averages the atoms' charges, and gives any maximum of the density on a bond between two like atoms of a non-metal or metalloid to those atoms.", "Electrons between the atoms, as in an electride, count as an atom's unless the density has a maximum there."], "structure": {"cell": {"a": 3.13, "c": 16.238}, "sites": [["Ti", "1a", 0, 0, 0], ["Ti", "1b", 0, 0, 0.5], ["Ti", "2d", "1/3", "2/3", 0.1407], ["Ti", "2d", "1/3", "2/3", 0.354], ["C", "2d", "1/3", "2/3", 0.5779], ["P", "2c", 0, 0, 0.2459], ["N", "2d", "1/3", "2/3", 0.9256]], "relaxed_in": "r²SCAN", "starting_structure": "a calculated one from the Open Quantum Materials Database"}, "values": {"mean_charges_e": {"Ti": 1.68, "C": -1.9, "P": -1.31, "N": -1.84}, "charges_of_unlike_sites_e": {"Ti1": 1.74, "Ti2": 1.76, "Ti3": 1.65, "Ti4": 1.65}, "mean_basin_volumes_Å3": {"Ti": 8.4, "C": 13.0, "P": 18.9, "N": 11.8}}, "ground_state": {"method": "r²SCAN", "program": "our DFT code", "energy_above_hull_meV_per_atom": 65, "magnetic_order": "none"}, "run_times": {"this_property": ["Our DFT code, r²SCAN single point with Bader charges (12 atoms, 729 k-points): 20 s on 4 vCPUs (AMD EPYC)."]}}